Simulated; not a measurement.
{"material": "amorphous Si₈₆Sr₈Al₆ oxide", "nominal_atomic_percent": {"Al": 2.08, "O": 65.4, "Si": 29.76, "Sr": 2.77}, "how_its_cells_were_made": "The learned potential PET-MAD-S 1.6 cooled 6 melts of about 101 atoms (starting temperature 4200 to 4500 K) at 93 to 99 K/ps, with its pressure corrected to DFT's, to 45% of their starting temperature, and then to 300 K in a few ps. VASP, in r²SCAN+rVV10 without spin, then relaxed each glass's atoms and volume at 0 K. Springs kept the hot anions from pairing. So fast a quench leaves more disorder than a real glass has, and the composition may really crystallise or unmix.", "cell": "Number 1 of 6. One cell's values scatter about the glass's.", "atoms_in_the_cell": {"Al": 2, "O": 66, "Si": 30, "Sr": 3}, "structure": {"method": "A learned potential's quench, last relaxed in r²SCAN+rVV10 by our DFT code.", "cubic_cell_side_angstrom": 11.329, "positions_angstrom": {"Al": [[7.39, 2.94, 2.51], [11.32, 7.68, 5.54]], "O": [[2.68, 3.91, 9.54], [6.11, 3.42, 0.46], [4.69, 5.23, 10.42], [6.3, 10.29, 9.48], [2.13, 1.47, 10.23], [7.21, 1.34, 10.39], [3.34, 6.59, 3.12], [9.48, 11.32, 0.55], [6.72, 7.01, 5.97], [7.93, 11.21, 7.52], [10.01, 1.85, 5.53], [10.39, 10.75, 6.8], [2.37, 8.85, 9.18], [1.45, 10.38, 11.13], [8.42, 7.1, 1.7], [1.02, 6.63, 4.29], [8.23, 6.25, 4.13], [4.58, 9.96, 0.13], [6.7, 8.38, 11.32], [7.19, 4.54, 8.81], [10.54, 6.27, 6.06], [8.26, 4.45, 2.19], [3.16, 6.36, 8.54], [5.08, 2.54, 5.79], [5.57, 0.89, 1.01], [0.49, 1.17, 0.99], [10.13, 0.96, 3.02], [11.33, 9.94, 9.05], [6.23, 9.32, 7.03], [10.9, 8.91, 4.4], [4.79, 8.17, 9.44], [1.13, 11.15, 4.52], [10.42, 5.62, 2.85], [1.6, 4.67, 2.71], [8.27, 2.08, 1.27], [8.02, 2.23, 3.98], [8.6, 11.11, 4.93], [1.22, 2.06, 5.98], [0.08, 10.22, 2.22], [2.05, 8.93, 3.58], [3.4, 0.57, 5.68], [9.62, 2.16, 10.3], [8.63, 8.85, 6.47], [3.05, 0.48, 1.24], [4.68, 2.09, 10.08], [7.54, 7.31, 8.41], [3.72, 4.16, 4.18], [8.41, 4.82, 6.3], [6.14, 4.74, 4.97], [0.39, 7.99, 10.71], [6.12, 6.03, 1.11], [1.53, 11.02, 7.17], [0.06, 3.97, 4.62], [8.09, 6.21, 10.66], [5.42, 0.47, 7.38], [0.61, 8.55, 6.87], [3.97, 4.54, 1.52], [11.12, 5.53, 0.13], [4.71, 10.37, 2.81], [5.75, 2.98, 3.1], [3.68, 8.41, 6.91], [9.54, 5.65, 8.51], [1.17, 7.29, 1.7], [2.32, 6.15, 11.01], [10.68, 3.77, 7.1], [3.39, 2.04, 7.86]], "Si": [[3.22, 2.39, 9.45], [8.8, 5.86, 2.68], [8.89, 10.45, 6.39], [7.38, 5.66, 5.35], [1.82, 0.55, 0.21], [0.64, 9.84, 3.69], [5.56, 9.16, 10.45], [0.32, 9.98, 7.48], [1.08, 9.26, 10.04], [10.65, 0.2, 1.67], [1.76, 0.54, 5.83], [3.22, 4.95, 2.87], [7.32, 6.98, 0.5], [3.5, 7.97, 8.41], [1.95, 7.4, 3.06], [11.19, 2.9, 5.81], [8.66, 1.32, 11.25], [5.2, 3.53, 4.48], [3.18, 5.43, 9.85], [9.85, 5.21, 7.0], [6.42, 10.67, 7.93], [9.15, 1.19, 4.3], [0.38, 5.19, 3.67], [5.24, 4.81, 0.54], [4.33, 1.46, 6.7], [7.99, 5.86, 9.09], [4.49, 11.02, 1.4], [0.85, 6.67, 0.18], [7.29, 8.07, 7.03], [5.86, 1.92, 11.16]], "Sr": [[8.34, 2.58, 8.28], [4.41, 9.4, 4.93], [10.46, 3.55, 0.81]]}}, "density": {"method": "The volume that VASP's r²SCAN+rVV10 gave after the learned potential's quench.", "known_error": "It was 4% from the measured density (root mean square) in 45 oxide glasses and dense films.", "g_per_cm3": 2.53}, "thermal_conductivity": {"method": "Calculated by the harmonic theory of Allen and Feldman, in r²SCAN+rVV10 without spin, by our plane-wave PAW DFT code. That relaxed the cell's atoms again at its volume, to 0.003 eV/Å, and found its force constants by perturbation theory, at 500 eV and Γ. They were interpolated to 4×4×4 wavevectors, with the long-ranged forces of the Born charges. A mode's diffusivity sums its couplings to the others by the heat flux, and we gave that sum's delta function a Gaussian's standard deviation of 1.4 meV, which is four spacings of the lower half of the modes. The modes have Bose–Einstein statistics, and the structure is frozen at every temperature. Anharmonicity, the long free paths of sound waves, any electrons' heat and a film's interfaces are left out.", "known_error": "It usually reads low, and it failed its check on films. For about 55 bulk oxide glasses at room temperature, it gave a median 0.8 of the measured value, and 0.65 to 1.1 for eight in ten. About a quarter of those were measured as diffusivities, which we multiplied by our own heat capacities. For 19 oxide and nitride films the median was 0.8 too, but that range was 0.5 to 1.6, and it predicted the changes between one laboratory's films no better than assuming none. In–Zn and In–Ga–Zn oxides read 0.45 to 0.75, and no oxide of Hf or Zr could be checked. Other temperatures are nearly unchecked, and the cold values can be much lower still, as Si₃N₄'s was at 100 K.", "at_300_k_w_per_m_k": 0.934, "along_x_y_and_z_at_300_k_w_per_m_k": [0.871, 1.08, 0.852], "by_temperature_w_per_m_k": {"100 K": 0.474, "150 K": 0.653, "200 K": 0.777, "250 K": 0.866, "300 K": 0.934, "400 K": 1.03, "500 K": 1.09, "600 K": 1.12}}, "dielectric_response": {"method": "Perturbation theory in r²SCAN+rVV10 by our DFT code, on a shifted 2×2×2 mesh, with the ions' part from the harmonic modes at Γ. One soft mode can dominate that part in a cell.", "known_error": "These weren't themselves checked against measurements. In 356 oxide cells both constants were a median 2% above those of a method in VASP, whose static constant erred by about 25% against measured oxides. That one was 1.6 to 1.8 times too high for five of nine films with much La or Zr, and only 0.4 to 0.6 of the four highest measured constants, those of Nb₂O₅, SrTa₂O₆, LaLuO₃ and a bismuth borate.", "electronic_dielectric_constant": 2.29, "static_dielectric_constant": 5.29, "mean_born_charges_e": {"Al": 2.75, "O": -1.65, "Si": 3.21, "Sr": 2.43}}, "run_times": ["r²SCAN+rVV10 relaxation, perturbation theory with a field and Allen–Feldman sums in our DFT code (101 atoms): 516 s on 16 vCPUs (AMD EPYC)."]}